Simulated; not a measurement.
{"formula": "Zr2FeGa8", "space_group": "P4/mmm", "property": "magnetic ground state among collinear orders", "method": {"name": "r²SCAN", "program": "dft", "known_error": "On metals of V to Ni other than oxides and halides in our tests, it told rightly whether a magnet has a net moment or is an antiferromagnet in 82 of 96, made strong magnets' net moments 14% too large on average, and gave moments to 13 of 22 that have no magnetic order. Its competing phases and elements may have used any of our builds. Put on one zero, their energies agreed within 0.13 meV per atom in nine of ten, but about one magnetic run in fifty ended in another state."}, "notes": ["The moments are spins alone, and a site's is that within a sphere whose radius is about 0.4 of its atom's shortest bond.", "r²SCAN puts the magnetic metals Cr, Fe and Co too low in energy beside many of their compounds, so one that has been made can seem unstable, most of all where that element is among its competing phases.", "Plain r²SCAN's moments in the antiferromagnetic metals that we tested were about right where the measured ones are large, but 1 to 2 μB too high where those are about 2 μB or less. Plain r²SCAN also gives moments, small or large, to many metals that have no magnetic order."], "structure": {"cell": {"a": 4.093, "c": 10.806}, "sites": [["Zr", "2g", 0, 0, 0.3118], ["Fe", "1a", 0, 0, 0], ["Ga", "2e", 0, 0.5, 0.5], ["Ga", "2h", 0.5, 0.5, 0.3095], ["Ga", "4i", 0, 0.5, 0.1208]], "relaxed_in": "r²SCAN", "starting_structure": "a calculated one, made by putting other elements into a structure from the Materials Project or the Crystallography Open Database and relaxing it with the learned potential PET-OMat"}, "values": {"magnetic_order": "antiferromagnetic", "kind_of_order_is_decided_in_this_method": true, "net_moment_μB_per_formula_unit": 0.0, "site_moments_μB": {"Zr": [0.03, -0.03], "Fe": [1.58, -1.58]}}, "ground_state": {"method": "r²SCAN", "program": "dft", "energy_above_hull_meV_per_atom": 19}, "notes_on_the_results": {"notes": ["Spins are opposed in all of the Fe–Fe pairs at 4.09 Å and in none at 5.79 Å. The spins form alternating (111) layers, 2.8 Å apart.", "This is the lowest state found from six collinear starts. With the two compared states relaxed and with the full k-points, this state lies 58 meV per Fe below the state without moments."]}}